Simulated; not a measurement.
{"formula": "Zr3RuRh2Ga3", "space_group": "P-62m", "property": "optical response and colour of a metal", "method": {"name": "r²SCAN", "program": "dft", "known_error": "In our tests on 21 metals, its reflectance near 633 nm missed the measured one by 4 percentage points in the median, but by 19 to 28 in copper, TiN and AuAl₂, and in an earlier test by 38 in VN."}, "notes": ["The spectrum is that of independent particles, without local fields or spin–orbit coupling. The free electrons' damping isn't calculated, but taken as 0.1 eV. The transitions between bands are smeared by 0.1 eV, and their lifetimes, which would smooth peaks and dips, are left out.", "A reflectance is a flat surface's at normal incidence, and the colour is that of its mirror reflection in daylight. They and ε are means over polarisations. The film is free-standing and has that mean ε, and the sunlight is AM1.5G. The sphere is far smaller than the wavelength, and a value for a range is a mean over photon energy.", "The lowest plasmon is taken as the first energy at which ε₁ rises through zero with an ε₂ under 2, or under 5 if that zero is sharp. The strongest peak of energy loss can lie far higher. Over 8 eV ε₁ often grazes zero, so the plasmon can be many eV wide, and another zero could have counted. Its energy hasn't been tested against measurement."], "values": {"unscreened_plasma_energy_of_free_electrons_eV": 2.62, "least_unscreened_plasma_energy_over_polarisations_eV": 2.43, "polarisation_of_plasmon_and_onset": "across c", "lowest_plasmon_eV": 15.77, "interband_onset_eV": null, "reflectance_percent": {"450 nm": 53, "550 nm": 51, "633 nm": 45, "650 nm": 45}, "permittivity_at_633_nm": {"ε1": 15, "ε2": 16}, "interband_ε2": {"0.5 eV": 86, "0.75 eV": 51, "1 eV": 32, "1.25 eV": 16, "1.5 eV": 13, "2 eV": 16, "3 eV": 22, "5 eV": 14}, "colour_CIELAB": {"L*": 76, "a*": -3, "b*": -3, "C*": 5}, "sunlight_absorbed_by_an_opaque_piece_percent": 48, "daylight_through_a_10_nm_film_percent": 20, "width_of_hyperbolic_range_eV": 0.0, "absorption_of_a_small_sphere_in_water_um2_per_um3": {"400 to 700 nm": 8.6, "700 to 1350 nm": 6.3}, "mean_interband_ε2_from_800_to_2500_nm": 36}, "structure": {"cell": {"a": 7.31, "c": 3.265}, "sites": [["Zr", "3f", 0.3884, 0, 0], ["Ru", "1a", 0, 0, 0], ["Rh", "2d", "1/3", "2/3", 0.5], ["Ga", "3g", 0.7229, 0, 0.5]], "relaxed_in": "r²SCAN", "starting_structure": "a calculated one from the Open Quantum Materials Database"}, "ground_state": {"method": "r²SCAN", "program": "dft", "energy_above_hull_meV_per_atom": 13, "magnetic_order": "none"}, "notes_on_the_results": {"notes": ["The free electrons' plasma energy is 2.62 eV (2.7 across c and 2.4 along c). The plasmon is given for light polarised across c, where the crystal conducts best. That polarisation's ε₁ first rises through zero at 0.26 eV, but with an ε₂ of 103 that is too damped to count as a plasmon. The lowest zero that is sharp, or has little loss, is the plasmon at 15.77 eV.", "Up to 8 eV, the mean ε₂ of the transitions between bands has local peaks of 86 at 0.4 eV and 26 at 2.8 eV. For light polarised across c, the ε₂ of the transitions between bands is already over 1 at 0.3 eV, the lowest energy that is looked at, so no onset is given. A clear window, in which it stays under 1 just above the plasmon, is looked for only where the plasmon lies under 5 eV.", "Between 0.5 and 5 eV, a small sphere of it in water absorbs with its most prominent peak at 1.30 eV, where its cross-section for each volume is 9.2 μm² per μm³ and ε is −1.2 + 12i for the polarisation that absorbs most. By 5 eV that cross-section has risen further, to 39. The sphere's plasmon needs ε₁ near −3.5 and a small ε₂.", "From 2.91 eV to 3.28 eV, ε₁ is negative for one polarisation and positive for another, and that is the widest of several such stretches. But to count as hyperbolic it has to be larger in size than ε₂ in both, and no such range is 0.05 eV wide. Within that stretch it comes nearest at 3.08 eV, where ε is −3.8 + 20i across c and 4.2 + 19i along c."]}, "run_times": {"this_property": ["r²SCAN single point with independent-particle optics (9 atoms, 468 k-points, 139 bands, k·p interpolation between the k-points): 1.7 min on 4 vCPUs (AMD EPYC)."]}}